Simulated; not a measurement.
{"formula": "Bi2MoO6", "space_group": "I-42m", "property": "refractive index and optical absorption", "method": {"name": "r²SCAN with spin–orbit coupling, by independent particles, with the shift that would give HSE06's gap without the coupling, and without excitons, local fields or phonons", "program": "dft", "known_error": "In our tests it missed 15 measured gaps of compounds of Tl, Pb or Bi by 0.4 eV on average, mostly too low, and eight refractive indices were 4% too high."}, "notes": ["Each transition is smeared by 0.1 eV, which limits how well an onset is placed.", "The onsets share the error of HSE06's gap. In our tests on 25 oxides of early transition metals to which it gave 2 to 4 eV, HSE06 missed the measured gap, mostly an edge of absorption, by 0.4 eV on average, and was usually too wide.", "The remaining notes are on the crystal's structure and ground state.", "With spin–orbit coupling a gap in r²SCAN is usually too narrow, so it needn't be nearer the real one than the gap without."], "caution": "The crystal's structure or ground state is in some doubt; see the notes after the results.", "structure": {"cell": {"a": 4.207, "c": 15.902}, "sites": [["Bi", "4e", 0, 0, 0.3195], ["Mo", "2a", 0, 0, 0], ["O", "4d", 0, 0.5, 0.25], ["O", "8i", 0.2349, 0.2349, 0.0677]], "relaxed_in": "r²SCAN", "starting_structure": "a calculated one from the Alexandria database"}, "values": {"refractive_index_at_long_wavelengths": 2.39, "electronic_permittivity": 5.69, "refractive_index_at_589_nm": 2.52, "refractive_index_at_589_nm_by_polarisation": {"across c": 2.55, "along c": 2.47}, "birefringence_at_long_wavelengths": 0.05, "birefringence_at_589_nm": 0.074, "abbe_number": 13, "onset_of_direct_absorption_at_1_per_μm_eV": 3.32, "onset_above_band_gap_eV": 0.02, "onset_of_direct_absorption_at_10_per_μm_eV": 3.57, "direct_absorption_at_589_nm_per_μm": 0, "efficiency_of_an_ideal_solar_cell_0.5_μm_thick_by_direct_absorption_percent": 2.0}, "ground_state": {"method": "r²SCAN", "program": "dft", "energy_above_hull_meV_per_atom": 116, "magnetic_order": "none"}, "notes_on_the_results": {"notes": ["Every transition is moved up by 0.69 eV, which without the coupling would make the least direct gap 3.93 eV, as in HSE06. The coupling narrows r²SCAN's least direct gap by 0.61 eV, to 2.63 eV, which the shift makes 3.32 eV. It narrows r²SCAN's band gap by 0.60 eV, and the same change turns the 3.90 eV in HSE06 into 3.30 eV.", "Up to 10 eV, the mean ε₂, smoothed by 0.1 eV, has peaks of 5.8 at 4.1 eV, 7.2 at 5.3 eV and 9.0 at 6.2 eV.", "Without the coupling, by the same functional and shift, absorption would reach 1 per μm at 3.93 eV, which is 0.03 eV above its band gap of 3.90 eV; the index at 589 nm would be 2.42; the Abbe number would be 17.5; a film's efficiency would be 0.1%.", "The remaining notes are on the crystal's structure and ground state.", "The crystal lies 116 meV per atom above another structure of this formula, a measured one (COD 9011351) in space group Pca2_1.", "Without spin–orbit coupling, a wide gap in r²SCAN of an oxide of Bi is typically within about 10% of the measured edge of absorption."]}, "run_times": {"this_property": ["r²SCAN single point (9 atoms, 64 k-points): 3 s on 4 vCPUs (AMD EPYC).", "HSE06 single point with band energies (9 atoms, 75 k-points, bands at 8 k-points): 21 s on 16 vCPUs (Intel Xeon).", "r²SCAN+SOC single point with band energies (9 atoms, 64 k-points, with a search for the band edges over many further k-points): 14 s on 16 vCPUs (Intel Xeon).", "r²SCAN+SOC single point with independent-particle optics (9 atoms, 147 k-points, 18,375-point k-mesh for the optics, 150 bands): 9.6 min on 16 vCPUs (AMD EPYC).", "r²SCAN single point with independent-particle optics (9 atoms, 147 k-points, 18,375-point k-mesh for the optics, 75 bands): 2.7 min on 16 vCPUs (Intel Xeon).", "r²SCAN single point with independent-particle optics (9 atoms, 147 k-points, 75 bands, k·p interpolation between the k-points): 16 s on 4 vCPUs (AMD EPYC).", "Together these used 3.5 vCPU-hours."]}}